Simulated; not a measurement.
{"formula": "Ba2TaVO6", "space_group": "I4/mmm", "property": "refractive index and optical absorption", "method": {"name": "r²SCAN+U by independent particles, moved to HSE06's gap, without excitons, local fields, phonons or spin–orbit coupling", "program": "dft", "known_error": "We have no test on magnets, and in our tests on 54 other crystals with direct gaps over 1.2 eV, it missed the refractive index measured below the gap by 3% on average."}, "notes": ["HSE06 can hold up moments and open a false gap in a compound that is really a metal, as many with one d electron or a mixed valence are.", "The onsets share the error of HSE06's gap. In our tests on seven magnetic oxides of Ti or V, HSE06's gap was 0.9 to 2.2 eV wider than the measured one.", "The remaining notes are on the crystal's structure and ground state.", "In our tests on oxides, the gap in r²SCAN with a U missed measured ones by 0.5 eV on average, and was about as often too wide as too narrow.", "r²SCAN+U can choose the wrong magnetic order, or give one to a crystal that really has none.", "With a U, an order of the d orbitals can distort a crystal far more than it really does."], "caution": "Some of these results are doubtful; see the notes after them.", "values": {"refractive_index_at_long_wavelengths": 2.16, "electronic_permittivity": 4.65, "refractive_index_at_589_nm": 2.22, "refractive_index_at_589_nm_by_polarisation": {"across c": 2.23, "along c": 2.2}, "birefringence_at_long_wavelengths": 0.033, "birefringence_at_589_nm": 0.038, "abbe_number": null, "onset_of_direct_absorption_at_1_per_μm_eV": 3.89, "onset_above_band_gap_eV": 1.86, "onset_of_direct_absorption_at_10_per_μm_eV": 4.38, "direct_absorption_at_589_nm_per_μm": 0, "efficiency_of_an_ideal_solar_cell_0.5_μm_thick_by_direct_absorption_percent": 0.6}, "structure": {"cell": {"a": 5.687, "c": 8.227}, "sites": [["Ba", "4d", 0, 0.5, 0.25], ["Ta", "2a", 0, 0, 0], ["V", "2b", 0, 0, 0.5], ["O", "4e", 0, 0, 0.2422], ["O", "8h", 0.2492, 0.2492, 0]], "relaxed_in": "r²SCAN+U (U = 1 eV on V)", "starting_structure": "a calculated one from the Alexandria database"}, "ground_state": {"method": "r²SCAN+U", "program": "dft", "energy_above_hull_meV_per_atom": 0, "magnetic_order": "antiferromagnetic"}, "notes_on_the_results": {"notes": ["Every transition is moved up by 1.26 eV, which makes the least direct gap 2.06 eV, as in HSE06. The band gap in HSE06 is 2.03 eV, and without phonons nothing is absorbed between the two.", "The transition across r²SCAN+U's least direct gap is forbidden or nearly so: its Kane energy 2|p|²/m is under 0.01 eV. The first transition at that point whose mean Kane energy is 1 eV or more lies 1.97 eV higher.", "Direct absorption that is under 1 per μm, but can still matter in a thick piece, begins at the least direct gap of 2.06 eV.", "Some polarisation reaches 1 per μm at 3.82 eV, and at 4.33 eV all of them do, a spread of 0.51 eV. By axis, it is first reached at 3.82 eV across c and 4.33 eV along c.", "Up to 9 eV, the mean ε₂, smoothed, has peaks of 5.4 at 4.5 eV and 6.9 at 7.1 eV.", "The mean index rises by 0.0502 from 656 to 486 nm, for an Abbe number of 24.3, which doesn't count, since the crystal absorbs at or near those wavelengths.", "Sunlight (AM1.5G) offers 14.0 mA/cm² above the band gap of 2.03 eV, of which a film 500 nm thick on a mirror, with no reflection at its front, absorbs 0.4. With only the radiative loss of a perfect absorber with that gap, a film's efficiency would be 0.6%. That is as uncertain as the absorption near the edge.", "The shift exceeds the gap that it corrects, so the strength of the absorption near the edge is uncertain. Where that absorption is strong, the index is uncertain too, even at long wavelengths. In a magnet one shift for all transitions is crude, and those within an ion's own shell, which colour many such crystals, are missing.", "The remaining notes are on the crystal's structure and ground state.", "The crystal's relaxation began in space group Fm-3m with 10 atoms in the primitive cell, and didn't keep that symmetry.", "The lowest calculated mixture of competing phases rests on the fitted energy of V, with which that metal's compounds are usually off by 0.1 eV for each of its atoms, and seldom by over 0.3. Alloys and other metal-rich compounds of V are left out in r²SCAN+U, and one of them might lower the mixture.", "Against the structure on which the magnetic orders were first compared, the lowest one's relaxation strains the crystal by up to 1.6%."]}, "run_times": {"this_property": ["HSE06 single point (20 atoms, 32 k-points, spin-polarised): 24 s on 16 vCPUs (AMD EPYC).", "r²SCAN+U single point with independent-particle optics, 2 runs (20 atoms, 216 k-points, spin-polarised): 29 s (1 k-point for the optics, 66 empty bands) and 12 min (99 empty bands) on 16 vCPUs (AMD EPYC).", "Together these used 3.5 vCPU-hours."]}}